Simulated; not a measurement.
{"formula": "Mg3Rh2Sn2", "space_group": "R-3m", "property": "relaxed structure and formation energy", "method": {"name": "r²SCAN", "program": "dft", "known_error": "On alloys and other crystals with few anions or none in our tests, it missed measured formation enthalpies by 0.05 eV per atom and volumes by 1.5% on average. Its competing phases and elements may have used any of our builds. Put on one zero, their energies agreed within 0.13 meV per atom in nine of ten, but about one magnetic run in fifty ended in another state."}, "notes": ["A learned potential took the relaxation's first steps, and DFT finished it. No distortion of lower symmetry was looked for, except any that an order of spins or orbitals brings, so the crystal may be unstable against one.", "The values with spin–orbit coupling rest on a further run, with no atom moved. All the others leave it out.", "The hull is built from a list of measured and predicted phases of these elements, in the same method. Most of those were relaxed by a learned potential and then loosely by DFT, which in a few left the potential's cell as it was.", "In our tests the cohesive energies of 22 transition metals missed by 0.4 eV per atom on average, and a compound carries its elements' errors in proportion.", "The states at the Fermi level are averaged over about 0.1 eV.", "A label such as Mg1 counts that element's sites, in the structure's order.", "The formation energy is relative to hcp Mg, fcc Rh and grey Sn.", "Our list of phases has no other structure of this formula, so none was compared.", "r²SCAN puts grey tin, the reference for Sn, about 0.1 eV per atom too far below white tin, the metal (against the real difference in Mehl et al., arXiv:2010.07168). So a metal's formation energy can be about 0.1 eV too high for each Sn atom, as our fit to measured intermetallics also finds, with a wide scatter. That changes its energy above the hull only where elemental Sn is a competing phase."], "values": {"formation_energy_eV_per_atom": -0.489, "energy_above_hull_meV_per_atom": 6, "cohesive_energy_eV_per_atom": 3.71, "band_gap_eV": 0.0, "states_at_fermi_level_per_eV_per_atom": 0.32, "unenhanced_sommerfeld_coefficient_mJ_per_K2_per_mol_of_atoms": 0.76, "density_g_per_cm3": 6.62, "volume_Å3_per_atom": 18.49, "magnetic_order": "none", "formation_energy_with_spin_orbit_eV_per_atom": -0.487, "band_gap_with_spin_orbit_eV": 0.0, "states_at_fermi_level_with_spin_orbit_per_eV_per_atom": 0.33, "dimensions_of_bonding": 3, "is_polar": false, "nearest_neighbours_Å": {"Rh–Sn": 2.64, "Mg–Rh": 2.73, "Mg–Mg": 2.93}, "neighbours": {"Mg1": "2 Mg at 2.93 Å, 6 Sn at 3.01 Å and 6 Rh at 3.03 Å", "Mg2": "4 Rh (1 at 2.73 and 3 at 3.01 Å), 4 Mg (1 at 2.93 and 3 at 2.94 Å) and 3 Sn at 3.03 Å", "Rh": "4 Sn (3 at 2.64 and 1 at 2.93 Å) and 7 Mg (1 at 2.73, 3 at 3.01 and 3 at 3.03 Å)", "Sn": "4 Rh (3 at 2.64 and 1 at 2.93 Å) and 6 Mg (3 at 3.01 and 3 at 3.03 Å)"}, "shortest_distances_of_other_pairs_Å": {"Sn–Sn": 3.91, "Rh–Rh": 3.98}, "lowest_mixture_of_other_formulas": [{"formula": "Mg2RhSn", "space_group": "P6_3/mmc", "share_of_atoms": 0.714, "formation_energy_eV_per_atom": -0.479, "structure_is_from": "OQMD"}, {"formula": "MgRhSn2", "space_group": "Cmcm", "share_of_atoms": 0.143, "formation_energy_eV_per_atom": -0.402, "structure_is_by_analogy": true}, {"formula": "MgRh2Sn", "space_group": "Fm-3m", "share_of_atoms": 0.143, "formation_energy_eV_per_atom": -0.668, "structure_is_from": "the Materials Project"}], "energy_above_that_mixture_meV_per_atom": 6}, "structure": {"cell": {"a": 4.574, "c": 21.425}, "sites": [["Mg", "3a", 0, 0, 0], ["Mg", "6c", 0, 0, 0.1367], ["Rh", "6c", 0, 0, 0.264], ["Sn", "6c", 0, 0, 0.4005]], "relaxed_in": "r²SCAN", "before_relaxation": {"source": "a calculated one from the Alexandria database", "space_group": "R-3m", "cell": {"a": 4.614, "c": 21.457}, "sites": [["Mg", "3a", 0, 0, 0], ["Mg", "6c", 0, 0, 0.1373], ["Rh", "6c", 0, 0, 0.2644], ["Sn", "6c", 0, 0, 0.4015]]}}, "notes_on_the_results": {"notes": ["The relaxed crystal is itself among the listed phases, one from Alexandria.", "No moments survive from a start with parallel spins."]}, "run_times": {"relaxation_and_ground_state": ["The learned potential PET-MAD, first guess at the structure, which DFT may not use (7 atoms): 18 s on 4 vCPUs (AMD EPYC).", "r²SCAN single point, 4 runs (7 atoms): from 4 s (256 k-points, light settings) to 12 s (864 k-points) on 4 vCPUs (AMD EPYC), summing to 31 s.", "r²SCAN relaxation (7 atoms, 320 k-points, 6 steps): 13 s on 4 vCPUs (AMD EPYC).", "r²SCAN single point with band energies (7 atoms, 392 k-points, bands at 168 k-points): 17 s on 4 vCPUs (AMD EPYC).", "r²SCAN single point with density of states (7 atoms, 196 k-points, 1,568-point k-mesh for the density of states): 13 s on 4 vCPUs (AMD EPYC).", "r²SCAN+SOC single point with density of states (7 atoms, 196 k-points, 1,568-point k-mesh for the density of states): 14 s on 16 vCPUs (AMD EPYC).", "Together these used 9.9 vCPU-minutes."]}}